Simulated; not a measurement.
{"formula": "La3Co7Al2", "space_group": "R-3m", "property": "plasma frequency and Fermi velocity", "method": {"name": "r²SCAN", "program": "The DFT code and BoltzTraP2 26.3.1", "known_error": "In our tests on 28 metals, its plasma frequencies missed the measured ones by 13% in the median and were mostly too high, most of all in the magnets Fe and FeSn, at 1.7 and 2.6 times the measured."}, "notes": ["BoltzTraP2 interpolated the bands from 420 irreducible k-points. The sums over the Fermi surface are at 300 K, without spin–orbit coupling. The plasma frequency is Drude's, unscreened. All electrons are taken to have one mean free path λ, which isn't calculated. Correlations that make electrons heavier are left out.", "These are the figures of the magnetic order that is given, and can change much with that order.", "The remaining notes are on the crystal's structure and ground state.", "r²SCAN puts the magnetic metals Cr, Fe and Co too low in energy beside many of their compounds, so one that has been made can seem unstable, most of all where that element is among its competing phases.", "r²SCAN can give a metal moments that are too large, or that the real one lacks, and can choose the wrong order."], "structure": {"cell": {"a": 5.335, "c": 23.835}, "sites": [["La", "3a", 0, 0, 0], ["La", "6c", 0, 0, 0.1398], ["Co", "3b", 0, 0, 0.5], ["Co", "18h", 0.174, 0.826, 0.2513], ["Al", "6c", 0, 0, 0.3291]], "relaxed_in": "r²SCAN", "starting_structure": "a guess, made by putting other elements into a known structure and scaling its cell"}, "values": {"plasma_frequency_eV": 1.84, "rms_fermi_velocity_1e5_m_per_s": 1.98, "resistivity_times_mean_free_path_1e-16_ohm_m2": 31.0, "lowest_plasma_frequency_eV": 1.74, "highest_plasma_frequency_eV": 2.04, "resistivity_times_mean_free_path_along_best_axis_1e-16_ohm_m2": 26.6, "resistivity_times_mean_free_path_along_worst_axis_1e-16_ohm_m2": 33.8}, "ground_state": {"method": "r²SCAN", "program": "dft", "energy_above_hull_meV_per_atom": 137, "magnetic_order": "antiferromagnetic"}, "notes_on_the_results": {"notes": ["The plasma frequency is 1.74 eV in the ab plane and 2.04 along c, with a root mean square of 1.84. On their own k-mesh, these sums have 0.54 states per eV and atom at the Fermi level.", "The resistivity times λ is 33.8 × 10⁻¹⁶ Ω m² in the ab plane and 26.6 along c, with a harmonic mean of 31.0."]}, "run_times": {"this_property": ["r²SCAN single point with band energies, 11 runs (24 atoms, 338 k-points, spin-polarised): from 46 s (bands at 24 k-points) to 3.1 min (bands at 160 k-points) on 16 vCPUs (AMD EPYC), summing to 23 min.", "BoltzTraP2, band interpolation and Boltzmann transport, 4 runs (24 atoms): from 4 s (26 bands, 24 irreducible k-points) to 7 s (28 bands, 420 irreducible k-points) on 4 vCPUs (AMD EPYC), summing to 21 s.", "Together these used 6.1 vCPU-hours."]}}